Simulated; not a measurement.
{"formula": "CaAuF6", "space_group": "P-1", "property": "magnetic ordering temperature, exchange couplings and magnons", "method": {"name": "r²SCAN fit to collinear orders' energies, with a classical Monte Carlo", "program": "The DFT code and UppASD 6.0.2", "known_error": "On insulators in our tests, it came within a quarter of the measured ordering temperature for 8 of 17, and was mostly too high."}, "notes": ["The couplings are from the energies of collinear orders, with the relaxed crystal held. 17 runs were made, in cells of up to 32 atoms. The k-meshes have 24 to 48 points.", "The Curie–Weiss temperature is much rougher than an ordering temperature, and can have the wrong sign where couplings compete.", "A coupling's neighbours are the number of such pairs that an atom of its first site has, on average.", "With the same couplings, quantum spins S would have mean-field and Curie–Weiss temperatures (S + 1)/S times as large as these classical ones.", "The values leave out spin–orbit coupling.", "The remaining notes are on the crystal's structure and ground state.", "r²SCAN can choose the wrong magnetic order, or give one to a crystal that really has none."], "caution": "Some of these results are doubtful; see the notes after them.", "values": {"neel_temperature_K": null, "mean_field_temperature_K": 105, "curie_weiss_temperature_K": -105, "model_keeps_the_order": true, "magnon_bandwidth_meV": 54, "fastest_magnon_speed_km_per_s": 54, "mean_spins_with_what_they_induce_μB": {"Au": 1.0}, "chief_couplings": [{"pair": "Au–Au", "distance_Å": 6.65, "neighbours": 2, "spins": "opposed", "J_meV": -13.4}, {"pair": "Au–Au", "distance_Å": 7.27, "neighbours": 2, "spins": "opposed", "J_meV": -0.15}]}, "structure": {"cell": {"a": 4.226, "b": 5.304, "c": 5.633, "alpha": 96.79, "beta": 111.68, "gamma": 101.35}, "sites": [["Ca", "1a", 0, 0, 0], ["Au", "1g", 0, 0.5, 0.5], ["F", "2i", 0.0726, 0.6804, 0.2379], ["F", "2i", 0.2576, 0.2537, 0.4405], ["F", "2i", 0.3823, 0.7904, 0.8485]], "relaxed_in": "r²SCAN", "starting_structure": "a calculated one from the Alexandria database"}, "ground_state": {"method": "r²SCAN", "program": "dft", "energy_above_hull_meV_per_atom": 67, "magnetic_order": "antiferromagnetic"}, "notes_on_the_results": {"notes": ["They are fitted to E = −Σ J e·e over pairs of unit vectors, so a positive J favours parallel spins. There are 7 couplings, out to 7.3 Å, which take in those of longer bonds. Of the couplings, 5 are too small to tell from none, and taken as none. The fit misses the energies by 0.22 meV per spin, where those energies span 27 meV per spin.", "All of one atom's couplings add up to: Au +27.0 meV. In such a sum each counts as positive where it favours this order. In the model, parallel spins lie 27 meV per spin above this order, with the structure held.", "In the model this order is stable against every small turn, so no spiral, canting or other order lies lower.", "In a classical Monte Carlo (UppASD) it orders at 11 K, against 105 K in mean field. Its couplings of over a twentieth of the strongest join the spins only into chains. The Monte Carlo's figure then rests on what little holds the order together, and on the shape of the sample that was simulated, so it isn't given as a value. Whether and where the real crystal orders would also depend on quantum fluctuations and on the anisotropy, which is left out.", "The magnons are from linear spin-wave theory without anisotropy. The long waves' speed in the slowest direction couldn't be settled.", "The remaining notes are on the crystal's structure and ground state.", "The crystal's relaxation began in space group R-3 with 8 atoms in the primitive cell, and didn't keep that symmetry.", "Without a U, the gap in r²SCAN of a compound with moments on an open d shell can be several times too narrow."]}, "run_times": {"this_property": ["r²SCAN single point, 17 runs (spin-polarised): from 5 s (16 atoms, 48 k-points) to 23 s (32 atoms, 24 k-points) on 16 vCPUs, summing to 3.5 min.", "UppASD, classical Heisenberg Monte Carlo temperature scan with the model's ground state and spin waves (2 spins and 4 couplings per cell, supercells of some thousands of spins): 19 s on 16 vCPUs (AMD EPYC).", "Together these used 62 vCPU-minutes."]}}